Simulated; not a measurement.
{"formula": "BiOCl", "space_group": "P4/nmm", "property": "relaxed structure and ground state", "method": {"name": "PBEsol", "program": "VASP 6.6.1", "in_general": "The crystal is relaxed with density functional theory in VASP, a plane-wave PAW code, using PBEsol, a GGA functional, with spin. DFT starts from a learned potential's guess (PET-MAD or PET-OMat) where that lies near the starting structure, and from the starting structure too where the guess goes far. A few collinear magnetic orders are tried wherever a moment survives, and the relaxation keeps the starting symmetry unless such an order lowers it. All this is at 0 K, for perfectly ordered crystals, without zero-point energy, spin–orbit coupling, a Hubbard U or long-range dispersion forces. VASP gives the energies, forces and stresses, and our own optimiser moves the atoms and the cell, with the stress corrected for the finite cutoff.", "caveats": ["Spin–orbit coupling, which is left out, may narrow this gap. In our tests on 266 insulators with bismuth, pooled over methods from PBE and r²SCAN to hybrids and G₀W₀, it took 0.45 eV off the gap in the median, and up to 1.7."]}, "values": {"volume_Å3_per_atom": 18.49, "density_g_per_cm3": 7.79, "formation_energy_eV_per_atom": -1.335, "band_gap_eV": 2.52, "least_direct_gap_eV": 2.92, "magnetic_order": "none"}, "structure": {"origin_choice": 2, "cell": {"a": 3.881, "c": 7.369}, "sites": [["Bi", "2c", 0.25, 0.25, 0.1713], ["O", "2a", 0.75, 0.25, 0], ["Cl", "2c", 0.25, 0.25, 0.6496]], "relaxed_in": "PBEsol", "starting_structure": "a measured one from the Crystallography Open Database", "before_relaxation": {"space_group": "P4/nmm", "origin_choice": 2, "cell": {"a": 3.886, "c": 7.349}, "sites": [["Bi", "2c", 0.25, 0.25, 0.171], ["O", "2a", 0.75, 0.25, 0], ["Cl", "2c", 0.25, 0.25, 0.6472]]}}, "measured": ["Measured at an unlisted temperature: a = 3.886 Å and c = 7.349 Å (Biswas et al., Crystal Growth & Design, 2013; COD 4509949). The relaxed volume is the same. In the measured cell, the relaxed fractional coordinates put every atom within 0.02 Å of its measured place."], "notes_on_the_results": {"notes": ["Relaxed BiOCl: space group P4/nmm, 6 atoms in the primitive cell, 18.49 Å³ per atom, 7.79 g/cm³", "Neighbours: Bi has 4 O at 2.31 Å and 5 Cl (4 at 3.04 and 1 at 3.53 Å) [1 more Cl at 3.84 Å]. O has 4 Bi at 2.31 Å. Cl has 5 Bi (4 at 3.04 and 1 at 3.53 Å). The shortest Bi–Bi distance is 3.73 Å.", "The strongest bonds, judged by their lengths, form layers, and the shortest contact between those is Cl–Cl at 3.52 Å.", "Formation energy: −1.335 eV per atom, from rhombohedral Bi (space group R-3m), O₂ molecules and Cl₂ molecules.", "Magnetism: no moments survive from a start with parallel spins.", "Band gap (PBEsol): 2.52 eV, indirect, from a point near k = (0.43, 0, 0.5) to Z. The least direct gap is 2.92 eV, at Z. Spin–orbit coupling, which is left out, may narrow this gap. In our tests on 266 insulators with bismuth, pooled over methods from PBE and r²SCAN to hybrids and G₀W₀, it took 0.45 eV off the gap in the median, and up to 1.7. Here k is in the reciprocal axes of the conventional cell."]}, "run_times": {"this_calculation": ["VASP, PBEsol single point (6 atoms, 75 k-points, spin-polarised, light settings): 16 s on 16 vCPUs (AMD EPYC).", "The learned potential PET-OMat, finite-difference Hessian to precondition DFT's relaxation, 2 runs (6 atoms): 9 to 10 s each on 4 vCPUs.", "VASP, PBEsol relaxation, 2 runs (6 atoms): 36 s (75 k-points, 4 steps) and 67 s (192 k-points, 3 steps) on 16 vCPUs.", "VASP, PBEsol single point with band energies (6 atoms, 72 k-points, bands at 141 k-points): 49 s on 16 vCPUs (AMD EPYC).", "Together these used 46 vCPU-minutes."]}}